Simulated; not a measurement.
{"material": "amorphous Y₀.₈Pr₀.₂O₁.₅ on Si", "family": "amorphous insulators on silicon, germanium and other cubic channels", "design": {"channel": "Si", "host": "Y", "guest": "Pr", "share": 0.2, "nitrogen": 0}, "what": "one periodic stack of amorphous Y₀.₈Pr₀.₂O₁.₅ and Si(001), with two interfaces", "formula": "Pr9Y35O82Si88", "method": "A stack is periodic, with two abrupt interfaces on Si(001), and has no native oxide, interlayer, hydrogen or fixed charge. The insulator has just enough extra anions to take the electrons of the faces' cut bonds. The insulator was melted and quenched between the faces by the learned potential PET-MAD, with every mass set to 25 u, under restraints that keep the channel whole, its back bonds free of anions, the anions apart and the film unpolarised. Then r²SCAN relaxed it for up to about eight steps at one k-point, with the channel's inner planes held, and lined up the two sides by the potentials at their atoms. The insulator's edges are medians over 6 cells of the glass alone, which PET-MAD quenched and r²SCAN relaxed. They are from PBE0 with 1/ε∞ of exact exchange, in one snapshot of PET-MAD's zero-point and 300 K vibrations. The channel's edges are HSE06's at r²SCAN's lattice, with the valence edge raised as spin–orbit coupling raises r²SCAN's. The code is our DFT code, but for the channel's lattice and spin–orbit shift and the glass's ε∞, which are VASP's.", "check_against_measurements": {"summary": "This method failed its check, against internal photoemission from one group on 12 channels and photoemission from seven groups on silicon. Between channels, a change in the insulator's conduction edge over the channel's valence edge was 0.68 eV off (root mean square), where 0.5 was allowed and predicting no change gives 0.70. A change of insulator was 0.69 eV off for electrons, against 0.64, and 0.87 for holes, against 0.92. Without silica, both were about twice as far off as predicting no change. Against internal photoemission, the conduction edges of insulators other than silica lay 0.5 eV too low on silicon, on average, and 0.5 eV too high on germanium. Barriers for holes were 0.7 eV too high on average, and Al₂O₃'s and HfO₂'s on silicon 0.9 to 2.3 eV too high. Nine of the alloy channels weren't compared, SiGe among them. The channel's gap, which the barrier for electrons subtracts, is unchecked, as are the density, the permittivity and the bonds.", "properties": {}}, "known_limit": "Where our DFT code holds a lanthanide's 4f shell in the core, it uses pslibrary's PAW files with an added f projector. That projector was set by agreement with VASP, so a repeat in VASP isn't wholly independent.", "caveats": ["The potential feels no long-range field, and it sets where the ions near the interface end up, and so the interface's dipole. Melting eight pairs again in r²SCAN moved their mean barriers by up to 0.7 eV, and the standard errors leave that out.", "A stack has a gap if r²SCAN gives it over 0.3 eV at its one k-point. The others are averaged in, and the mean is unsound if they are the majority.", "The learned potential treated Pr as La. DFT has Pr with its 4f shell in the core, so the edges leave out any 4f levels.", "By our own rule, a cell is partly crystallised if its cations' strongest Bragg peak is over half a perfect crystal's. Glassy ones have 0.15 to 0.4 of it, and some lie between.", "The hybrid's gaps of these glasses can miss those of real films by about 2 eV either way. Silica's is 9.9 eV against a measured 8.9 (Afanas'ev and Stesmans, 2000)."], "against_photoemission": "This very pair wasn't compared. In the check's Y₂O₃ on Si, the insulator's conduction edge over the channel's valence edge is 0.13 eV below the median of 2 series of measurements (whose values span 0.4 eV), and the barrier for holes is 0.14 eV below the median of 2 series of measurements (whose values span 0.8 eV). This design may miss by another amount.", "this_stack": {"electron_barrier_ev": 1.391, "hole_barrier_ev": 2.923, "r2scan_gap_at_one_k_point_ev": 1.207}, "mean_of_all_stacks": {"electron_barrier_ev": 1.777, "hole_barrier_ev": 2.537, "percent_with_a_gap": 90.0}, "partly_crystallised": false, "strongest_bragg_peak_of_the_cations": 0.308, "mean_atom_of_the_channel_faces": {"bonds_to_insulator_anions": 2.0, "bonds_to_insulator_cations": 0.0, "bonds_along_the_face": 0.0, "share_with_under_four_bonds": 0.0}, "largest_force_left_ev_angstrom": 0.107, "quench_ps": 13.8, "structure_from_learned_potential": {"lattice_angstrom": [[10.88, 0.0, 0.0], [0.0, 10.88, 0.0], [0.0, 0.0, 31.67]], "sites_fractional": [["Si", 0.9679, 0.9598, 0.4278], ["Si", 0.2675, 0.2524, 0.4306], ["Si", 0.0083, 0.5189, 0.4295], ["Si", 0.2293, 0.7189, 0.4297], ["Si", 0.5109, 0.0115, 0.4309], ["Si", 0.7196, 0.2168, 0.4338], ["Si", 0.4783, 0.4566, 0.4363], ["Si", 0.7521, 0.7673, 0.4247], ["Si", 0.121, 0.3687, 0.39], ["Si", 0.3757, 0.1207, 0.386], ["Si", 0.1222, 0.8644, 0.3868], ["Si", 0.3785, 0.6114, 0.3907], ["Si", 0.6212, 0.364, 0.3894], ["Si", 0.8682, 0.1176, 0.3892], ["Si", 0.619, 0.8811, 0.3839], ["Si", 0.8697, 0.6243, 0.3855], ["Si", 0.9962, 0.2461, 0.3458], ["Si", 0.2468, 0.9962, 0.3445], ["Si", 0.997, 0.7461, 0.3424], ["Si", 0.2478, 0.4956, 0.3454], ["Si", 0.4984, 0.2471, 0.3432], ["Si", 0.7484, 0.0004, 0.3424], ["Si", 0.4955, 0.7449, 0.3451], ["Si", 0.7447, 0.494, 0.345], ["Si", 0.125, 0.125, 0.3006], ["Si", 0.375, 0.375, 0.3006], ["Si", 0.125, 0.625, 0.3006], ["Si", 0.375, 0.875, 0.3006], ["Si", 0.625, 0.125, 0.3006], ["Si", 0.875, 0.375, 0.3006], ["Si", 0.625, 0.625, 0.3006], ["Si", 0.875, 0.875, 0.3006], ["Si", 0.0, 0.0, 0.2577], ["Si", 0.25, 0.25, 0.2577], ["Si", 0.0, 0.5, 0.2577], ["Si", 0.25, 0.75, 0.2577], ["Si", 0.5, 0.0, 0.2577], ["Si", 0.75, 0.25, 0.2577], ["Si", 0.5, 0.5, 0.2577], ["Si", 0.75, 0.75, 0.2577], ["Si", 0.125, 0.375, 0.2147], ["Si", 0.375, 0.125, 0.2147], ["Si", 0.125, 0.875, 0.2147], ["Si", 0.375, 0.625, 0.2147], ["Si", 0.625, 0.375, 0.2147], ["Si", 0.875, 0.125, 0.2147], ["Si", 0.625, 0.875, 0.2147], ["Si", 0.875, 0.625, 0.2147], ["Si", 0.0, 0.25, 0.1718], ["Si", 0.25, 0.0, 0.1718], ["Si", 0.0, 0.75, 0.1718], ["Si", 0.25, 0.5, 0.1718], ["Si", 0.5, 0.25, 0.1718], ["Si", 0.75, 0.0, 0.1718], ["Si", 0.5, 0.75, 0.1718], ["Si", 0.75, 0.5, 0.1718], ["Si", 0.125, 0.125, 0.1288], ["Si", 0.375, 0.375, 0.1288], ["Si", 0.125, 0.625, 0.1288], ["Si", 0.375, 0.875, 0.1288], ["Si", 0.625, 0.125, 0.1288], ["Si", 0.875, 0.375, 0.1288], ["Si", 0.625, 0.625, 0.1288], ["Si", 0.875, 0.875, 0.1288], ["Si", 0.0002, 0.9997, 0.0858], ["Si", 0.2489, 0.2534, 0.0849], ["Si", 0.9915, 0.5065, 0.0848], ["Si", 0.2545, 0.7477, 0.0849], ["Si", 0.4964, 0.0008, 0.0836], ["Si", 0.753, 0.2529, 0.0865], ["Si", 0.4988, 0.5001, 0.0854], ["Si", 0.7475, 0.7585, 0.0842], ["Si", 0.1173, 0.3793, 0.0433], ["Si", 0.3729, 0.1301, 0.0399], ["Si", 0.1353, 0.8826, 0.0437], ["Si", 0.3736, 0.6177, 0.0396], ["Si", 0.6379, 0.3877, 0.0441], ["Si", 0.8755, 0.1267, 0.0433], ["Si", 0.6214, 0.8785, 0.0382], ["Si", 0.8777, 0.6444, 0.0398], ["Si", 0.0188, 0.2329, 0.0003], ["Si", 0.2317, 0.0204, 0.9955], ["Si", 0.029, 0.7545, 0.9979], ["Si", 0.2139, 0.5181, 0.9979], ["Si", 0.5248, 0.2462, 0.005], ["Si", 0.7318, 0.0303, 0.9979], ["Si", 0.512, 0.7299, 0.9966], ["Si", 0.7362, 0.5394, 0.9973], ["O", 0.6561, 0.8302, 0.6578], ["Y", 0.5076, 0.4815, 0.5597], ["O", 0.2663, 0.9669, 0.9492], ["O", 0.4437, 0.776, 0.9544], ["O", 0.8211, 0.888, 0.7397], ["Y", 0.0281, 0.4435, 0.9093], ["O", 0.0814, 0.8042, 0.7833], ["Y", 0.3587, 0.0442, 0.8875], ["O", 0.305, 0.8342, 0.6316], ["O", 0.3636, 0.6129, 0.8939], ["Y", 0.1084, 0.793, 0.6126], ["O", 0.8729, 0.6596, 0.8274], ["O", 0.3159, 0.9257, 0.7379], ["O", 0.3624, 0.4039, 0.6126], ["Y", 0.8208, 0.4157, 0.6178], ["Y", 0.4972, 0.2842, 0.6518], ["Y", 0.3961, 0.421, 0.9132], ["O", 0.2264, 0.571, 0.6837], ["O", 0.5186, 0.4385, 0.7058], ["Y", 0.6891, 0.3539, 0.7331], ["O", 0.2967, 0.6744, 0.7813], ["O", 0.4562, 0.0877, 0.6732], ["Y", 0.9733, 0.1058, 0.5988], ["Y", 0.7197, 0.5175, 0.8437], ["O", 0.8351, 0.2143, 0.7454], ["O", 0.3647, 0.3598, 0.4465], ["Pr", 0.7196, 0.296, 0.9279], ["Y", 0.9533, 0.5779, 0.7006], ["Y", 0.4801, 0.884, 0.697], ["O", 0.9481, 0.932, 0.8675], ["Y", 0.3531, 0.6366, 0.6306], ["O", 0.2209, 0.4497, 0.9521], ["Y", 0.7043, 0.7298, 0.5901], ["O", 0.3525, 0.2622, 0.8765], ["Pr", 0.0051, 0.2468, 0.4987], ["O", 0.9325, 0.0677, 0.6683], ["O", 0.3533, 0.3117, 0.7854], ["O", 0.7731, 0.2679, 0.4784], ["O", 0.1198, 0.6171, 0.4437], ["O", 0.539, 0.4856, 0.4815], ["O", 0.8869, 0.2705, 0.5747], ["O", 0.4431, 0.6913, 0.6946], ["O", 0.7048, 0.366, 0.8023], ["O", 0.0746, 0.1466, 0.7853], ["O", 0.8621, 0.8584, 0.4455], ["O", 0.8063, 0.4876, 0.9563], ["Y", 0.9924, 0.0614, 0.9211], ["Y", 0.3619, 0.1443, 0.7406], ["Pr", 0.0221, 0.2039, 0.7115], ["O", 0.6306, 0.1437, 0.9891], ["Y", 0.5378, 0.7229, 0.8912], ["O", 0.5961, 0.6747, 0.8231], ["Y", 0.2359, 0.7456, 0.918], ["O", 0.1144, 0.1179, 0.9852], ["Pr", 0.4614, 0.9872, 0.5999], ["O", 0.3669, 0.628, 0.5485], ["O", 0.8513, 0.6934, 0.539], ["O", 0.8083, 0.6094, 0.6428], ["O", 0.977, 0.3996, 0.6688], ["O", 0.0955, 0.105, 0.543], ["O", 0.6133, 0.1152, 0.448], ["O", 0.2551, 0.2893, 0.7019], ["Y", 0.4917, 0.7584, 0.507], ["Y", 0.9079, 0.7562, 0.8923], ["O", 0.2164, 0.1751, 0.4705], ["O", 0.0708, 0.5402, 0.7535], ["Y", 0.9187, 0.8812, 0.5279], ["O", 0.5314, 0.2062, 0.585], ["O", 0.0936, 0.4061, 0.8461], ["O", 0.561, 0.1928, 0.7482], ["O", 0.3472, 0.0633, 0.8135], ["Pr", 0.2667, 0.2319, 0.5617], ["O", 0.9427, 0.4767, 0.4731], ["Y", 0.1762, 0.4023, 0.6465], ["O", 0.1478, 0.3785, 0.5286], ["Y", 0.6224, 0.6083, 0.6806], ["O", 0.1377, 0.1087, 0.876], ["O", 0.6192, 0.6277, 0.9813], ["O", 0.7935, 0.0058, 0.9524], ["Y", 0.2173, 0.9672, 0.5008], ["O", 0.2491, 0.8624, 0.8619], ["O", 0.9266, 0.8862, 0.6026], ["Pr", 0.8852, 0.2426, 0.8238], ["O", 0.0748, 0.6353, 0.8903], ["O", 0.1511, 0.6014, 0.6015], ["O", 0.4466, 0.941, 0.4694], ["O", 0.2775, 0.7647, 0.4758], ["O", 0.6145, 0.6363, 0.5392], ["O", 0.5838, 0.4233, 0.8831], ["Y", 0.7069, 0.0489, 0.7548], ["O", 0.0221, 0.0006, 0.4732], ["Y", 0.0866, 0.6188, 0.8145], ["Y", 0.4065, 0.8479, 0.8036], ["O", 0.7198, 0.7905, 0.8999], ["O", 0.1386, 0.2189, 0.62], ["O", 0.0079, 0.8244, 0.9528], ["O", 0.7162, 0.0868, 0.8189], ["O", 0.0283, 0.7634, 0.6804], ["O", 0.6939, 0.3336, 0.66], ["O", 0.3342, 0.0305, 0.5491], ["O", 0.7619, 0.5791, 0.7341], ["Y", 0.7544, 0.5489, 0.502], ["O", 0.6717, 0.7086, 0.4624], ["O", 0.5523, 0.5886, 0.6176], ["O", 0.9708, 0.2724, 0.9534], ["O", 0.1319, 0.6441, 0.9842], ["O", 0.5717, 0.8833, 0.7595], ["O", 0.8412, 0.1562, 0.8884], ["Y", 0.106, 0.9635, 0.8234], ["O", 0.4921, 0.3222, 0.9629], ["O", 0.112, 0.8247, 0.5412], ["O", 0.5727, 0.8637, 0.5595], ["O", 0.5018, 0.902, 0.8656], ["O", 0.8536, 0.4034, 0.8769], ["O", 0.8257, 0.0515, 0.5444], ["Pr", 0.5317, 0.2412, 0.8286], ["Y", 0.7419, 0.741, 0.7783], ["Y", 0.1923, 0.7635, 0.7282], ["O", 0.7034, 0.4168, 0.5559], ["Y", 0.2083, 0.2518, 0.8291], ["O", 0.5652, 0.1363, 0.8928], ["Y", 0.6997, 0.9952, 0.8824], ["Pr", 0.1657, 0.5964, 0.5278], ["Y", 0.8604, 0.8808, 0.6719], ["Y", 0.708, 0.2096, 0.5445], ["Pr", 0.3347, 0.4895, 0.7419]]}, "structure_after_r2scan": {"lattice_angstrom": [[10.88, 0.0, 0.0], [0.0, 10.88, 0.0], [0.0, 0.0, 31.67]], "sites_fractional": [["Si", 0.9702, 0.9624, 0.4286], ["Si", 0.269, 0.2542, 0.4315], ["Si", 0.0124, 0.5196, 0.4305], ["Si", 0.2315, 0.7193, 0.4303], ["Si", 0.5136, 0.0145, 0.431], ["Si", 0.7252, 0.2159, 0.4328], ["Si", 0.4813, 0.4564, 0.4354], ["Si", 0.7549, 0.7694, 0.425], ["Si", 0.1223, 0.3694, 0.3904], ["Si", 0.376, 0.1221, 0.3866], ["Si", 0.1239, 0.8655, 0.3877], ["Si", 0.38, 0.6121, 0.391], ["Si", 0.6244, 0.3638, 0.3892], ["Si", 0.8708, 0.1164, 0.3885], ["Si", 0.6203, 0.8815, 0.3843], ["Si", 0.872, 0.6243, 0.3864], ["Si", 0.9975, 0.247, 0.3456], ["Si", 0.2477, 0.997, 0.3447], ["Si", 0.9982, 0.747, 0.3429], ["Si", 0.2488, 0.496, 0.3454], ["Si", 0.4992, 0.2475, 0.3433], ["Si", 0.7486, 0.0001, 0.3421], ["Si", 0.4963, 0.7455, 0.345], ["Si", 0.7464, 0.4951, 0.345], ["Si", 0.125, 0.125, 0.3006], ["Si", 0.375, 0.375, 0.3006], ["Si", 0.125, 0.625, 0.3006], ["Si", 0.375, 0.875, 0.3006], ["Si", 0.625, 0.125, 0.3006], ["Si", 0.875, 0.375, 0.3006], ["Si", 0.625, 0.625, 0.3006], ["Si", 0.875, 0.875, 0.3006], ["Si", 0.0, 0.0, 0.2577], ["Si", 0.25, 0.25, 0.2577], ["Si", 0.0, 0.5, 0.2577], ["Si", 0.25, 0.75, 0.2577], ["Si", 0.5, 0.0, 0.2577], ["Si", 0.75, 0.25, 0.2577], ["Si", 0.5, 0.5, 0.2577], ["Si", 0.75, 0.75, 0.2577], ["Si", 0.125, 0.375, 0.2147], ["Si", 0.375, 0.125, 0.2147], ["Si", 0.125, 0.875, 0.2147], ["Si", 0.375, 0.625, 0.2147], ["Si", 0.625, 0.375, 0.2147], ["Si", 0.875, 0.125, 0.2147], ["Si", 0.625, 0.875, 0.2147], ["Si", 0.875, 0.625, 0.2147], ["Si", 0.0, 0.25, 0.1718], ["Si", 0.25, 0.0, 0.1718], ["Si", 0.0, 0.75, 0.1718], ["Si", 0.25, 0.5, 0.1718], ["Si", 0.5, 0.25, 0.1718], ["Si", 0.75, 0.0, 0.1718], ["Si", 0.5, 0.75, 0.1718], ["Si", 0.75, 0.5, 0.1718], ["Si", 0.125, 0.125, 0.1288], ["Si", 0.375, 0.375, 0.1288], ["Si", 0.125, 0.625, 0.1288], ["Si", 0.375, 0.875, 0.1288], ["Si", 0.625, 0.125, 0.1288], ["Si", 0.875, 0.375, 0.1288], ["Si", 0.625, 0.625, 0.1288], ["Si", 0.875, 0.875, 0.1288], ["Si", 0.001, 0.9995, 0.086], ["Si", 0.2502, 0.2523, 0.0848], ["Si", 0.9925, 0.5055, 0.0849], ["Si", 0.2544, 0.7474, 0.085], ["Si", 0.4973, 0.0005, 0.0835], ["Si", 0.7534, 0.2523, 0.0868], ["Si", 0.4985, 0.5007, 0.0858], ["Si", 0.7478, 0.7578, 0.0839], ["Si", 0.1186, 0.3785, 0.0434], ["Si", 0.3753, 0.1306, 0.0393], ["Si", 0.1357, 0.8821, 0.0439], ["Si", 0.374, 0.6185, 0.0397], ["Si", 0.6371, 0.387, 0.0452], ["Si", 0.8765, 0.1263, 0.0436], ["Si", 0.6219, 0.879, 0.0377], ["Si", 0.8779, 0.6413, 0.0395], ["Si", 0.019, 0.2326, 0.0006], ["Si", 0.2322, 0.0206, 0.9959], ["Si", 0.0311, 0.752, 0.9985], ["Si", 0.2169, 0.5167, 0.9982], ["Si", 0.5291, 0.2468, 0.0047], ["Si", 0.7352, 0.0303, 0.9978], ["Si", 0.5119, 0.7298, 0.9965], ["Si", 0.7333, 0.5356, 0.9981], ["O", 0.6543, 0.8309, 0.6546], ["Y", 0.5097, 0.4793, 0.5575], ["O", 0.2675, 0.9691, 0.9493], ["O", 0.4453, 0.7735, 0.9534], ["O", 0.821, 0.8812, 0.7372], ["Y", 0.0369, 0.4385, 0.9073], ["O", 0.0863, 0.8097, 0.7855], ["Y", 0.3637, 0.0465, 0.887], ["O", 0.3257, 0.8367, 0.634], ["O", 0.3667, 0.6116, 0.8931], ["Y", 0.1225, 0.8053, 0.6119], ["O", 0.8778, 0.659, 0.8274], ["O", 0.3165, 0.9256, 0.7371], ["O", 0.3638, 0.3958, 0.6124], ["Y", 0.8286, 0.4175, 0.6154], ["Y", 0.5084, 0.284, 0.6499], ["Y", 0.402, 0.4196, 0.9124], ["O", 0.234, 0.5673, 0.6832], ["O", 0.5237, 0.4329, 0.7044], ["Y", 0.6951, 0.3522, 0.7324], ["O", 0.3025, 0.6753, 0.781], ["O", 0.4631, 0.09, 0.672], ["Y", 0.9711, 0.1071, 0.5992], ["Y", 0.7277, 0.5139, 0.8437], ["O", 0.8386, 0.2136, 0.7448], ["O", 0.3676, 0.3608, 0.4467], ["Pr", 0.7219, 0.2923, 0.9265], ["Y", 0.9554, 0.5809, 0.6981], ["Y", 0.475, 0.8788, 0.6948], ["O", 0.9528, 0.93, 0.8683], ["Y", 0.358, 0.635, 0.6301], ["O", 0.2274, 0.4495, 0.9522], ["Y", 0.704, 0.7275, 0.5888], ["O", 0.3553, 0.2619, 0.8757], ["Pr", 0.0113, 0.253, 0.5008], ["O", 0.9283, 0.0646, 0.668], ["O", 0.3639, 0.3158, 0.7849], ["O", 0.7839, 0.265, 0.4773], ["O", 0.1228, 0.618, 0.4456], ["O", 0.5441, 0.4838, 0.4807], ["O", 0.8957, 0.2745, 0.5708], ["O", 0.4512, 0.6833, 0.6955], ["O", 0.7112, 0.3644, 0.8015], ["O", 0.0753, 0.1505, 0.785], ["O", 0.864, 0.8611, 0.446], ["O", 0.7971, 0.4812, 0.9563], ["Y", 0.9943, 0.0626, 0.921], ["Y", 0.3676, 0.1466, 0.7396], ["Pr", 0.0252, 0.2021, 0.71], ["O", 0.6372, 0.1466, 0.9885], ["Y", 0.5392, 0.7232, 0.8884], ["O", 0.6043, 0.6685, 0.8226], ["Y", 0.2404, 0.7459, 0.9182], ["O", 0.1144, 0.1175, 0.9857], ["Pr", 0.476, 0.9889, 0.599], ["O", 0.3718, 0.6277, 0.5487], ["O", 0.8524, 0.6956, 0.5384], ["O", 0.813, 0.6108, 0.6415], ["O", 0.9806, 0.3985, 0.6693], ["O", 0.0962, 0.1017, 0.5451], ["O", 0.617, 0.1172, 0.4483], ["O", 0.248, 0.2895, 0.7049], ["Y", 0.4956, 0.76, 0.5058], ["Y", 0.9111, 0.7545, 0.8928], ["O", 0.2185, 0.1798, 0.4725], ["O", 0.075, 0.5655, 0.7512], ["Y", 0.9223, 0.8837, 0.529], ["O", 0.5364, 0.2048, 0.5834], ["O", 0.0997, 0.4101, 0.8432], ["O", 0.5666, 0.1915, 0.7479], ["O", 0.3495, 0.0673, 0.8125], ["Pr", 0.2652, 0.2272, 0.5654], ["O", 0.9495, 0.4757, 0.4745], ["Y", 0.1816, 0.3988, 0.6484], ["O", 0.1547, 0.3825, 0.5325], ["Y", 0.6278, 0.6042, 0.6793], ["O", 0.1366, 0.117, 0.8753], ["O", 0.6186, 0.6266, 0.9826], ["O", 0.7957, 0.005, 0.9521], ["Y", 0.2202, 0.97, 0.5014], ["O", 0.2511, 0.8666, 0.8629], ["O", 0.9379, 0.8898, 0.6021], ["Pr", 0.8877, 0.2376, 0.8223], ["O", 0.078, 0.6331, 0.8907], ["O", 0.1581, 0.6138, 0.6023], ["O", 0.4485, 0.9457, 0.47], ["O", 0.2822, 0.7646, 0.4762], ["O", 0.6158, 0.6338, 0.5383], ["O", 0.5884, 0.4148, 0.8809], ["Y", 0.7102, 0.0454, 0.7527], ["O", 0.0224, 0.0061, 0.4741], ["Y", 0.092, 0.6221, 0.8152], ["Y", 0.4068, 0.8541, 0.8012], ["O", 0.7218, 0.7886, 0.8984], ["O", 0.1369, 0.2133, 0.6241], ["O", 0.0092, 0.8207, 0.9532], ["O", 0.721, 0.0826, 0.8172], ["O", 0.0344, 0.7668, 0.6788], ["O", 0.7032, 0.336, 0.6581], ["O", 0.3326, 0.0256, 0.5521], ["O", 0.7665, 0.577, 0.7329], ["Y", 0.7577, 0.551, 0.501], ["O", 0.674, 0.712, 0.4629], ["O", 0.555, 0.5821, 0.6166], ["O", 0.9712, 0.2723, 0.9535], ["O", 0.135, 0.6429, 0.9849], ["O", 0.5716, 0.8844, 0.7582], ["O", 0.8433, 0.1527, 0.8875], ["Y", 0.1092, 0.9681, 0.8244], ["O", 0.4995, 0.3223, 0.962], ["O", 0.116, 0.8236, 0.5407], ["O", 0.58, 0.8618, 0.5574], ["O", 0.5035, 0.9015, 0.8634], ["O", 0.8619, 0.4, 0.8763], ["O", 0.8219, 0.0504, 0.5478], ["Pr", 0.5371, 0.2417, 0.8275], ["Y", 0.7462, 0.7383, 0.778], ["Y", 0.1869, 0.76, 0.7298], ["O", 0.7072, 0.4172, 0.5555], ["Y", 0.2141, 0.2548, 0.827], ["O", 0.567, 0.1327, 0.892], ["Y", 0.7035, 0.9936, 0.881], ["Pr", 0.1717, 0.6012, 0.5288], ["Y", 0.8617, 0.8776, 0.6695], ["Y", 0.7124, 0.2112, 0.5422], ["Pr", 0.3457, 0.494, 0.7408]]}, "definitions": "The barrier for holes is the channel's valence edge less the insulator's, and that for electrons is the insulator's conduction edge less the channel's. By our own rule, the glass's valence edge passes over one filled level for every 20 anions, which in oxides usually puts it 0.2 to 0.7 eV under the highest, and with nitrogen can put it further. Its conduction edge passes over up to as many empty levels that are spread over fewer than ten atoms.", "run_times": ["r²SCAN and HSE06 on the channel's crystal in our DFT code (8 atoms): 26 s on 16 vCPUs (Intel Xeon).", "melt, quench and vibrations of the glass with PET-MAD, 6 runs (100 atoms): 2,038 to 2,684 s each on 4 vCPUs (AMD EPYC).", "r²SCAN relaxation of the glass in our DFT code, 6 runs (100 atoms): 202 to 702 s each on 16 vCPUs (AMD EPYC).", "levels of the glass in our DFT code, once with HSE06 and twice with dielectric-dependent PBE0, 6 runs (100 atoms): 234 to 413 s each on 16 vCPUs (AMD EPYC, Intel Xeon).", "melt and quench of the insulator on the channel with PET-MAD, 10 runs (214 atoms): 540 to 1,103 s each on 16 vCPUs (AMD EPYC, Intel Xeon).", "r²SCAN relaxation of the stack in our DFT code, 10 runs (214 atoms): 130 to 436 s each on 16 vCPUs (AMD EPYC, Intel Xeon)."]}